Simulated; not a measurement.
{"formula": "Sc3Ag4Al2", "space_group": "C2/m", "property": "optical response and colour of a metal", "method": {"name": "r²SCAN", "program": "dft", "known_error": "In our tests on 21 metals, its reflectance near 633 nm missed the measured one by 4 percentage points in the median, but by 19 to 28 in copper, TiN and AuAl₂, and in an earlier test by 38 in VN."}, "notes": ["The spectrum is that of independent particles, without local fields or spin–orbit coupling. The free electrons' damping isn't calculated, but taken as 0.1 eV. The transitions between bands are smeared by 0.1 eV, and their lifetimes, which would smooth peaks and dips, are left out.", "A reflectance is a flat surface's at normal incidence, and the colour is that of its mirror reflection in daylight. They and ε are means over polarisations. The film is free-standing and has that mean ε, and the sunlight is AM1.5G. The sphere is far smaller than the wavelength, and a value for a range is a mean over photon energy.", "r²SCAN puts the filled d bands of Ag too high, so any transitions from them begin too low, in a true metal by some tenths of an eV.", "The lowest plasmon is taken as the first energy at which ε₁ rises through zero with an ε₂ under 2, or under 5 if that zero is sharp. The strongest peak of energy loss can lie far higher. Over 8 eV ε₁ often grazes zero, so the plasmon can be many eV wide, and another zero could have counted. Its energy hasn't been tested against measurement."], "values": {"unscreened_plasma_energy_of_free_electrons_eV": 3.98, "least_unscreened_plasma_energy_over_polarisations_eV": 3.26, "polarisation_of_plasmon_and_onset": "in the direction in which the crystal conducts best", "lowest_plasmon_eV": 11.94, "interband_onset_eV": null, "reflectance_percent": {"450 nm": 47, "550 nm": 52, "633 nm": 57, "650 nm": 58}, "permittivity_at_633_nm": {"ε1": -6.0, "ε2": 12}, "interband_ε2": {"0.5 eV": 82, "0.75 eV": 45, "1 eV": 34, "1.25 eV": 25, "1.5 eV": 19, "2 eV": 12, "3 eV": 7.8, "5 eV": 8.0}, "plasmonic_quality_−ε1/ε2_at_633_nm": 0.49, "colour_CIELAB": {"L*": 78, "a*": 2, "b*": 6, "C*": 6}, "sunlight_absorbed_by_an_opaque_piece_percent": 39, "daylight_through_a_10_nm_film_percent": 37, "width_of_hyperbolic_range_eV": 0.0, "absorption_of_a_small_sphere_in_water_um2_per_um3": {"400 to 700 nm": 26, "700 to 1350 nm": 5.9}, "mean_interband_ε2_from_800_to_2500_nm": 37}, "structure": {"cell": {"a": 10.165, "b": 4.541, "c": 8.506, "beta": 120.2}, "sites": [["Sc", "2a", 0, 0, 0], ["Sc", "4i", 0.3386, 0, 0.3255], ["Ag", "4i", 0.0698, 0, 0.3966], ["Ag", "4i", 0.2863, 0, 0.9413], ["Al", "4i", 0.3787, 0, 0.7091]], "relaxed_in": "r²SCAN", "starting_structure": "a calculated one from the Alexandria database"}, "ground_state": {"method": "r²SCAN", "program": "dft", "energy_above_hull_meV_per_atom": 70, "magnetic_order": "none"}, "notes_on_the_results": {"notes": ["The free electrons' plasma energy is 3.98 eV (4.8 at 47° from a, 3.7 along b and 3.3 at 17° from c). The plasmon is given for light polarised in the direction in which the crystal conducts best. That polarisation's ε₁ first rises through zero at 3.47 eV, but with an ε₂ of 5.8 that is too damped to count as a plasmon. The lowest zero that is sharp, or has little loss, is the plasmon at 11.94 eV.", "Up to 8 eV, the mean ε₂ of the transitions between bands has a local peak of 11 at 4.5 eV. For light polarised in the direction in which the crystal conducts best, the ε₂ of the transitions between bands is already over 1 at 0.3 eV, the lowest energy that is looked at, so no onset is given. A clear window, in which it stays under 1 just above the plasmon, is looked for only where the plasmon lies under 5 eV.", "At 633 nm, by axis, ε is −12 + 13i at 51° from a, −3.2 + 13i along b and −3.0 + 11i at 21° from c. Depending on the polarisation, the reflectance runs from 51 to 69%, a contrast of 18 points.", "Between 0.5 and 5 eV, a small sphere of it in water absorbs with its most prominent peak at 3.12 eV, where its cross-section for each volume is 42 μm² per μm³ and ε is −1.7 + 5.3i for the polarisation that absorbs most. By 5 eV that cross-section has risen further, to 65. The sphere's plasmon needs ε₁ near −3.5 and a small ε₂.", "From 3.16 eV to 3.46 eV, ε₁ is negative for one polarisation and positive for another, and that is the widest of several such stretches. But to count as hyperbolic it has to be larger in size than ε₂ in both, and no such range is 0.05 eV wide. Within that stretch it comes nearest at 3.34 eV, where ε is −0.38 + 5.7i at 50° from a and 0.47 + 7.4i at 20° from c."]}, "run_times": {"this_property": ["r²SCAN single point with independent-particle optics (9 atoms, 375 k-points, 124 bands, k·p interpolation between the k-points): 2.5 min on 4 vCPUs (AMD EPYC)."]}}